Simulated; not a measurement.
{"formula": "RuO2F", "space_group": "Pnna", "property": "Mössbauer parameters", "of": {"nucleus": "99Ru"}, "method": {"name": "r²SCAN", "program": "dft", "known_error": "In our tests its isomer shifts missed 11 measured ones by 0.06 mm/s on average, of a range of 1.9."}, "notes": ["The parameters are for atoms at rest. Velocities are for the γ ray of 89.4 keV. The coupling is eQVzz, for the excited level's tabulated quadrupole moment Q of +231 mb (Stone, IAEA, INDC(NDS)-0833, 2021).", "The hyperfine field rests on the calculated magnetic order, leaves out its orbital and dipolar parts, which can be as large, and isn't given as a value. In our tests on two oxides, with parallel spins, it was 0.9 and 2.9 times the measured one.", "The isomer shift is against Ru metal, from the density at the nucleus by a straight line that is fitted to the measured shifts of 11 sites. Four of those are complex ions, which we calculated in salts of our own choice. We haven't compared this nucleus's calculated couplings with measured ones.", "The gradients are those of the magnetic state, whose order, uneven filling of the orbitals or slight distortion can give a site a gradient or an asymmetry that the structure's symmetry forbids.", "The gradient at Ru depends on how its open d shell is filled, which spin–orbit coupling, left out here, can change. In our tests on four salts of Fe with nearly degenerate d orbitals, the splittings were mostly 1.6 to 3 times too large.", "The remaining notes are on the crystal's structure and ground state.", "r²SCAN can choose the wrong magnetic order, or give one to a crystal that really has none."], "caution": "The crystal's structure or ground state is in some doubt; see the notes after the results.", "values": {"sites": {"Ru": {"isomer_shift_mm_per_s": -0.05, "quadrupole_coupling_mm_per_s": -0.81, "Vzz_1e21_V_per_m2": -10.5, "asymmetry": 0.48, "Vzz_axis": "towards a neighbouring O", "contact_hyperfine_field_T": null}}}, "structure": {"cell": {"a": 5.279, "b": 4.712, "c": 8.574}, "sites": [["Ru", "4c", 0.25, 0, 0.0744], ["O", "8e", 0.0616, 0.2088, 0.9339], ["F", "4d", 0.1146, 0.25, 0.25]], "relaxed_in": "r²SCAN", "starting_structure": "a calculated one from the Alexandria database"}, "ground_state": {"method": "r²SCAN", "program": "dft", "energy_above_hull_meV_per_atom": 67, "magnetic_order": "antiferromagnetic"}, "notes_on_the_results": {"notes": ["At Ru the calculation gives a contact hyperfine field of size 50.4 T.", "By Löwdin's projections, Ru's d orbitals hold 5.96 electrons, and dxy + dx²−y² − (dxz + dyz)/2 − dz² is −0.03, with z along the axis of Vzz. These counts move charge from anions to cations, so they compare only between sites with like neighbours, and to about 0.03 electron. A positive imbalance makes Vzz more positive, but uneven p orbitals, which aren't counted, often outweigh it.", "The remaining notes are on the crystal's structure and ground state.", "Without a U, the gap in r²SCAN of a compound with moments on an open d shell can be several times too narrow.", "The ground state leaves out spin–orbit coupling, which is strong on Ru, and can change or remove the moments, and with them the order and any gap."]}, "run_times": {"this_property": ["r²SCAN single point with electric field gradients (16 atoms, 180 k-points, spin-polarised): 24 s on 16 vCPUs (AMD EPYC).", "r²SCAN single point (16 atoms, 180 k-points, spin-polarised): 34 s on 16 vCPUs (AMD EPYC).", "Together these used 15 vCPU-minutes."]}}